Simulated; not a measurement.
{"formula": "Zn4Se3S", "space_group": "R3m", "property": "spin–orbit splittings at the band edges", "method": {"name": "r²SCAN with spin–orbit coupling", "program": "dft", "known_error": "In our tests on 11 semiconductors with no atom heavier than tellurium, r²SCAN's split-off energies were typically 5% under the measured ones (in Carrier and Wei, arXiv:cond-mat/0403409), while its gaps are usually too narrow, and its spin splittings have had only one test against measurement (Sakano et al., arXiv:1205.3005)."}, "notes": ["The bands, and so the gap, were made self-consistent with spin–orbit coupling, with no atom moved.", "The remaining notes are on the crystal's structure and ground state.", "The gap in r²SCAN is typically 20 to 30% too narrow, by our tests."], "caution": "Some of these results are doubtful; see the notes after them.", "values": {"r²SCAN_gap_without_the_coupling_eV": 1.91, "r²SCAN_gap_with_the_coupling_eV": 1.79, "valence_top_at": "Γ", "conduction_bottom_at": "Γ", "valence_spin_splitting_meV": 0, "valence_spin_splitting_coefficient_α_eV_Å": "under 0.05", "conduction_spin_splitting_meV": 0, "conduction_spin_splitting_coefficient_α_eV_Å": "under 0.05"}, "structure": {"cell": {"a": 3.957, "c": 38.791}, "sites": [["Zn", "3a", 0, 0, 0], ["Zn", "3a", 0, 0, 0.2482], ["Zn", "3a", 0, 0, 0.4966], ["Zn", "3a", 0, 0, 0.7448], ["Se", "3a", 0, 0, 0.3114], ["Se", "3a", 0, 0, 0.5598], ["Se", "3a", 0, 0, 0.8082], ["S", "3a", 0, 0, 0.0602]], "relaxed_in": "r²SCAN", "starting_structure": "a calculated one from the Alexandria database"}, "ground_state": {"method": "r²SCAN", "program": "dft", "energy_above_hull_meV_per_atom": 9, "magnetic_order": "none"}, "notes_on_the_results": {"notes": ["Without the coupling, the valence edge at Γ has three levels within 133 meV. With it, the second pair of levels there lies 96 meV lower than the first, and the third 393 meV lower. The closest fit to one threefold level has a split-off energy of 326 meV. That doesn't count as a value, since without the coupling another level lies only 263 meV beyond them, and may be among those pairs.", "Without the coupling, the conduction edge isn't a threefold level that lies clear of the other bands, so it gets no split-off energy.", "Spins at the valence edge: the band's two branches lie within 1 meV of each other. Near Γ they have no splitting that is linear in k, or one with a coefficient under 0.05 eV Å.", "Spins at the conduction edge: the band's two branches lie within 1 meV of each other. Near Γ they have no splitting that is linear in k, or one with a coefficient under 0.05 eV Å."]}, "run_times": {"this_property": ["r²SCAN+SOC single point with band energies (8 atoms, 64 k-points, with a search for the band edges): 42 s on 16 vCPUs (AMD EPYC)."]}}